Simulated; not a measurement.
{"formula": "Mg2FeAsO6", "space_group": "R3", "property": "magnetic ordering temperature, exchange couplings and magnons", "method": {"name": "r²SCAN+U (U = 2.5 eV on Fe) fit to collinear orders' energies, with a classical Monte Carlo", "program": "The DFT code and UppASD 6.0.2", "known_error": "On oxides and fluorides with a U it was mostly too low, and came within a quarter of the measured ordering temperature for 7 of 9 in our first test but only 1 of 11 in a second, where it gave 0.1 to 2 times the measured one, and it was far too high for a ferromagnetic iodide."}, "notes": ["The couplings are from the energies of collinear orders, with the relaxed crystal held. 20 runs were made, in cells of up to 40 atoms. The k-meshes have 24 to 60 points.", "The Curie–Weiss temperature is much rougher than an ordering temperature, and can have the wrong sign where couplings compete.", "A coupling's neighbours are the number of such pairs that an atom of its first site has, on average.", "With the same couplings, quantum spins S would have mean-field and Curie–Weiss temperatures (S + 1)/S times as large as these classical ones.", "With a U the couplings and magnons may still be too strong. Classical spins order too low, which can hide that in the temperature.", "The remaining notes are on the crystal's structure and ground state.", "In our tests on oxides, the gap in r²SCAN with a U missed measured ones by 0.5 eV on average, and was about as often too wide as too narrow.", "r²SCAN+U can choose the wrong magnetic order, or give one to a crystal that really has none."], "caution": "Some of these results are doubtful; see the notes after them.", "structure": {"cell": {"a": 5.029, "c": 13.403}, "sites": [["Mg", "3a", 0, 0, 0], ["Mg", "3a", 0, 0, 0.493], ["Fe", "3a", 0, 0, 0.2126], ["As", "3a", 0, 0, 0.7026], ["O", "9b", 0.0042, 0.3775, 0.4366], ["O", "9b", 0.0551, 0.6867, 0.2775]], "relaxed_in": "r²SCAN+U (U = 2.5 eV on Fe)", "starting_structure": "a calculated one from the Alexandria database"}, "values": {"neel_temperature_K": 7.2, "mean_field_temperature_K": 19, "curie_weiss_temperature_K": -51, "model_keeps_the_order": true, "magnon_bandwidth_meV": null, "mean_spins_with_what_they_induce_μB": {"Fe": 5.0}, "chief_couplings": [{"pair": "Fe–Fe", "distance_Å": 5.03, "neighbours": 6, "spins": "67% opposed", "J_meV": -0.94}, {"pair": "Fe–Fe", "distance_Å": 5.33, "neighbours": 6, "spins": "67% opposed", "J_meV": -1.27}, {"pair": "Fe–Fe", "distance_Å": 7.33, "neighbours": 6, "spins": "parallel", "J_meV": 0.05}, {"pair": "Fe–Fe", "distance_Å": 8.71, "neighbours": 6, "spins": "67% opposed", "J_meV": -0.03}]}, "ground_state": {"method": "r²SCAN+U", "program": "dft", "energy_above_hull_meV_per_atom": 80, "magnetic_order": "antiferromagnetic"}, "notes_on_the_results": {"notes": ["They are fitted to E = −Σ J e·e over pairs of unit vectors, so a positive J favours parallel spins. There are 7 couplings, out to 9.4 Å, which take in those of longer bonds. Of the couplings, 3 are too small to tell from none, and taken as none. The fit misses the energies by 0.01 meV per spin, where those energies span 9.0 meV per spin.", "All of one atom's couplings add up to: Fe +4.80 meV. In such a sum each counts as positive where it favours this order. In the model, parallel spins lie 9.0 meV per spin above this order, with the structure held.", "Cooled in UppASD, the model ends in a spiral or canted state, 0.01 meV per spin below this order. That gain is only 0.3% of the cooled state's energy. In that state the Fe–Fe pairs at 5.33 Å that are parallel in this order have a mean cosine of +0.71, and the Fe–Fe pairs at 5.33 Å that are opposed in this order have a mean cosine of −0.92. That is so near to this order that it counts as the same.", "Couplings that oppose this order cancel 48% of those that favour it. The Monte Carlo's figure is sensitive to errors in that share.", "Since this order isn't stable in the model, it has no magnons."]}, "run_times": {"this_property": ["r²SCAN+U single point, 18 runs (spin-polarised): from 9 s (40 atoms, 25 k-points) to 34 s (40 atoms, 36 k-points) on 16 vCPUs (AMD EPYC), summing to 6.6 min.", "r²SCAN+U single point, 2 runs (20 atoms, 49 k-points, spin-polarised): 14 to 17 s each on 4 vCPUs (AMD EPYC).", "UppASD, classical Heisenberg Monte Carlo temperature scan with the model's ground state (2 spins and 24 couplings per cell, supercells of some thousands of spins): 25 s on 16 vCPUs (AMD EPYC).", "Together these used 1.9 vCPU-hours."]}}